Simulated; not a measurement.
{"formula": "Ba2InSbO", "space_group": "P2_1/m", "property": "spin–orbit splittings at the band edges", "method": {"name": "r²SCAN with spin–orbit coupling", "program": "dft", "known_error": "In our tests on 11 semiconductors with no atom heavier than tellurium, r²SCAN's split-off energies were typically 5% under the measured ones (in Carrier and Wei, arXiv:cond-mat/0403409), while its gaps are usually too narrow, and its spin splittings have had only one test against measurement (Sakano et al., arXiv:1205.3005)."}, "notes": ["The bands, and so the gap, were made self-consistent with spin–orbit coupling, with no atom moved.", "The crystal has an inversion, which with time reversal keeps every level twofold, so no band's spins are split.", "Coordinates of k are in the reciprocal axes of the conventional cell.", "The remaining notes are on the crystal's structure and ground state.", "The gap of an oxide of Zn, Cd, In or tetravalent Sn in r²SCAN+rVV10 is often half the real one."], "values": {"r²SCAN_gap_without_the_coupling_eV": 0.39, "r²SCAN_gap_with_the_coupling_eV": 0.38, "valence_top_at": "near k = (0.5, 0.08, 0)", "conduction_bottom_at": "zone-boundary point k = (0.5, 0, −0.5)", "valence_spin_splitting_meV": 0, "valence_spin_splitting_coefficient_α_eV_Å": 0, "conduction_spin_splitting_meV": 0, "conduction_spin_splitting_coefficient_α_eV_Å": 0}, "structure": {"cell": {"a": 7.034, "b": 4.582, "c": 10.242, "beta": 104.78}, "sites": [["Ba", "2e", 0.1768, 0.25, 0.395], ["Ba", "2e", 0.7092, 0.25, 0.9151], ["In", "2e", 0.6479, 0.25, 0.3285], ["Sb", "2e", 0.1793, 0.25, 0.7939], ["O", "2e", 0.3454, 0.25, 0.212]], "relaxed_in": "r²SCAN+rVV10", "starting_structure": "a calculated one from the Alexandria database"}, "ground_state": {"method": "r²SCAN+rVV10", "program": "dft", "energy_above_hull_meV_per_atom": 45, "magnetic_order": "none"}, "notes_on_the_results": {"notes": ["Without the coupling, neither edge is a threefold level that lies clear of the other bands, so no split-off energy is given."]}, "run_times": {"this_property": ["r²SCAN single point, 2 runs (10 atoms): 9 s (36 k-points) and 17 s (120 k-points) on 4 vCPUs (AMD EPYC).", "r²SCAN single point with band energies (10 atoms, 72 k-points, bands at 142 k-points): 19 s on 16 vCPUs (AMD EPYC).", "r²SCAN single point with band energies, 3 runs (10 atoms, 72 k-points): from 16 s (bands at 29 k-points) to 18 s (bands at 25 k-points) on 4 vCPUs (AMD EPYC), summing to 51 s.", "r²SCAN+SOC single point with band energies (10 atoms, 50 k-points, with a search for the band edges over many further k-points): 27 s on 16 vCPUs (AMD EPYC).", "Together these used 17 vCPU-minutes."]}}